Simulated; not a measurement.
{"formula": "Rb2PaUS6", "space_group": "Fm-3m", "property": "relaxed structure and formation energy", "method": {"name": "r²SCAN+rVV10", "program": "dft", "known_error": "On compounds of Pa to Cm in our tests, with or without rVV10, it missed over 50 measured formation enthalpies by 0.07 to 0.08 eV per atom and 147 volumes by 2.2% on average. Its competing phases and elements may have used any of our builds. Put on one zero, their energies agreed within 0.13 meV per atom in nine of ten, but about one magnetic run in fifty ended in another state."}, "notes": ["A learned potential took the relaxation's first steps, and DFT finished it. No distortion of lower symmetry was looked for, except any that an order of spins or orbitals brings, so the crystal may be unstable against one.", "The values with spin–orbit coupling rest on a further run, with no atom moved and the spins started along c. All the others leave it out. With Pa to Cm we haven't tested the coupling's effect on the formation energy against measurement, and it can differ much between functionals and between programs.", "The hull is built from a list of measured and predicted phases of these elements, in the same method. Most of those were relaxed by a learned potential and then loosely by DFT, which in a few left the potential's cell as it was.", "In our tests the cohesive energies of Th to Cm missed by up to 1 eV per atom.", "The formation energy is relative to bcc Rb, tetragonal Pa, α-U and orthorhombic S₈.", "Our list of phases has no other structure of this formula, so none was compared.", "Few compounds of Pa have been made, so a missing competing phase is likelier than usual.", "A partly filled 5f shell has several states in r²SCAN, and a calculation can end in one that is up to 0.1 eV per atom above the lowest, with another gap and another ranking of the magnetic orders.", "The moments on uranium are the spins alone, without the orbital moment, which opposes the spin and is usually as large or larger. The real moments on uranium, and their order, may be quite different, or they may vanish.", "Protactinium and uranium have no stable isotopes, so this crystal is radioactive.", "Its gap is called direct or indirect in the zone of the magnetic cell, which is twice as large as the crystal's primitive cell and folds its bands. r²SCAN puts the filled 5f levels of uranium too high and the empty ones too low, so the real gap may be much wider than r²SCAN's.", "With spin–orbit coupling a gap in r²SCAN+rVV10 is usually too narrow, so it needn't be nearer the real one than the gap without.", "r²SCAN+rVV10 can choose the wrong magnetic order, or give one to a crystal that really has none."], "structure": {"cell": {"a": 10.424}, "sites": [["Rb", "8c", 0.25, 0.25, 0.25], ["Pa", "4a", 0, 0, 0], ["U", "4b", 0.5, 0.5, 0.5], ["S", "24e", 0.251, 0, 0]], "relaxed_in": "r²SCAN+rVV10", "before_relaxation": {"source": "a calculated one from the Alexandria database", "space_group": "Fm-3m", "cell": {"a": 10.503}, "sites": [["Rb", "8c", 0.25, 0.25, 0.25], ["Pa", "4a", 0, 0, 0], ["U", "4b", 0.5, 0.5, 0.5], ["S", "24e", 0.2509, 0, 0]]}}, "values": {"formation_energy_eV_per_atom": -1.718, "energy_above_hull_meV_per_atom": 1, "cohesive_energy_eV_per_atom": 5.02, "band_gap_eV": 1.04, "gap_is_direct": true, "least_direct_gap_eV": 1.04, "density_g_per_cm3": 4.88, "volume_Å3_per_atom": 28.32, "magnetic_order": "antiferromagnetic", "kind_of_order_is_decided_in_this_method": true, "net_moment_μB_per_formula_unit": 0.0, "formation_energy_with_spin_orbit_eV_per_atom": -1.731, "band_gap_with_spin_orbit_eV": 0.86, "dimensions_of_bonding": 3, "is_polar": false, "nearest_neighbours_Å": {"U–S": 2.6, "Pa–S": 2.62, "Rb–S": 3.69}, "neighbours": {"Rb": "12 S at 3.69 Å [RbS₁₂ cuboctahedron]", "Pa": "6 S at 2.62 Å [PaS₆ octahedron]", "U": "6 S at 2.60 Å [US₆ octahedron]", "S": "1 U at 2.60 Å, 1 Pa at 2.62 Å and 4 Rb at 3.69 Å"}, "lowest_mixture_of_other_formulas": [{"formula": "RbPaS3", "space_group": "Pm-3m", "share_of_atoms": 0.5, "formation_energy_eV_per_atom": -1.804, "structure_is_from": "OQMD"}, {"formula": "RbUS3", "space_group": "Pm-3m", "share_of_atoms": 0.5, "formation_energy_eV_per_atom": -1.635, "structure_is_from": "Alexandria"}], "energy_above_that_mixture_meV_per_atom": 1}, "notes_on_the_results": {"notes": ["Through its 6 S, Pa shares corners with 6 U. Through its 6 S, U shares corners with 6 Pa. That count leaves out Rb.", "Spin–orbit coupling changes the gap by at most a third, and on average narrows the direct gaps by under a third of the least one, so the bands are taken not to be inverted by it."]}, "run_times": {"relaxation_and_ground_state": ["The learned potential PET-OMat, first guess at the structure, which DFT may not use (10 atoms): 11 s on 4 vCPUs (AMD EPYC).", "r²SCAN+rVV10 single point, 4 runs (10 atoms, spin-polarised): from 31 s (3×3×3 k-mesh) to 48 s (128 k-points) on 4 vCPUs (Intel Xeon), summing to 2.6 min.", "r²SCAN+rVV10 relaxation (10 atoms, 4×4×4 k-mesh, spin-polarised, 5 steps): 31 s on 16 vCPUs (AMD EPYC).", "r²SCAN+rVV10 single point, 2 runs (light settings): 6 s (10 atoms, 4×4×4 k-mesh) and 19 s (20 atoms, 32 k-points, spin-polarised) on 4 vCPUs (AMD EPYC).", "r²SCAN+rVV10 single point, 2 runs (20 atoms, spin-polarised): 8 s (32 k-points, light settings) and 15 s (64 k-points) on 16 vCPUs (Intel Xeon).", "r²SCAN+rVV10 single point with band energies, 3 runs (20 atoms, spin-polarised): from 12 s (16 k-points, bands at 8 k-points) to 23 s (64 k-points, bands at 26 k-points) on 16 vCPUs, summing to 50 s.", "r²SCAN+rVV10+SOC single point with band energies, 2 runs (20 atoms, 16 k-points): 23 s (bands at 8 k-points) and 28 s (with a search for the band edges over many further k-points) on 16 vCPUs (AMD EPYC).", "Together these used 54 vCPU-minutes."]}}